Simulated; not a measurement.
{"formula": "Cu2ZrSeS2", "space_group": "C2/m", "property": "effective masses", "method": {"name": "r²SCAN without spin–orbit coupling or phonons, as the bare bands' conductivity masses, averaged over each edge's carriers at 300 K", "program": "The DFT code and BoltzTraP2 26.3.1"}, "notes": ["A carrier's mass is the harmonic mean over directions.", "The distance to the next band is the least at one k-point, among the states within 0.1 eV of the edge.", "Coordinates of k are in the reciprocal axes of the conventional cell.", "The remaining notes are on the crystal's structure and ground state.", "r²SCAN puts Cu's and Ag's filled d levels too high, so such a compound's gap is typically 0.6 to 1.1 eV too narrow, and can close."], "caution": "Some of these results are doubtful; see the notes after them.", "structure": {"cell": {"a": 18.874, "b": 3.809, "c": 6.8, "beta": 98.13}, "sites": [["Cu", "4i", 0.0443, 0, 0.1711], ["Cu", "4i", 0.2931, 0, 0.5617], ["Zr", "4i", 0.3563, 0, 0.9635], ["Se", "4i", 0.2463, 0, 0.2177], ["S", "4i", 0.0801, 0, 0.8468], ["S", "4i", 0.4136, 0, 0.6633]], "relaxed_in": "r²SCAN", "starting_structure": "a calculated one from the Open Quantum Materials Database"}, "values": {"electron_mass_mₑ": 0.81, "electron_masses_by_direction_mₑ": {"along b": 0.42, "at 12° from [101]": 1.1, "at 25° from c": 2.5}, "electron_density_of_states_mass_mₑ": 1.0, "effective_density_of_conduction_states_at_300_K_per_cm3": 2.6e+19, "conduction_bottom_at": "zone-boundary point k = (0, 0, 0.5)", "distance_to_the_next_conduction_band_eV": 0.54, "hole_mass_mₑ": 0.63, "hole_masses_by_direction_mₑ": {"along b": 0.3, "at 17° from c": 1.2, "at 17° from the normal to the bc plane": 1.7}, "hole_density_of_states_mass_mₑ": 0.81, "effective_density_of_valence_states_at_300_K_per_cm3": 1.8e+19, "valence_top_at": "Γ", "distance_to_the_next_valence_band_eV": 0.13}, "ground_state": {"method": "r²SCAN", "program": "dft", "energy_above_hull_meV_per_atom": 2, "magnetic_order": "none"}, "notes_on_the_results": {"notes": ["The gap of these bands, 0.69 eV, is well under HSE06's with spin–orbit coupling, 1.23, so a light band's mass is probably too light."], "on_the_method": {"known_error": "These bands' gap is far from HSE06's, which our tests don't cover, and a light band's mass can then be off by a factor of two or more."}}, "run_times": {"this_property": ["r²SCAN single point with band energies, 6 runs (12 atoms, 135 k-points): from 10 s (bands at 69 k-points) to 16 s (bands at 320 k-points) on 16 vCPUs (AMD EPYC), summing to 81 s.", "BoltzTraP2, band interpolation and Boltzmann transport (12 atoms, 6 bands, 600 irreducible k-points): 28 s on 4 vCPUs (AMD EPYC).", "Together these used 23 vCPU-minutes."]}}